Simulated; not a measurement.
{"formula": "TaNi6Zn", "space_group": "P4/mmm", "property": "orbital make-up of the electronic states", "method": {"name": "r²SCAN, with Löwdin's projections of the states", "program": "our DFT code", "known_error": "In our tests on 61 crystals, our DFT code and VASP agreed within 0.05 eV on a centre and 1 point on a share nine times in ten, but another choice of orbitals often changes a share by 10 to 60% of itself, and typically moves a centre by 0.1 eV, or by 0.3 for an early metal's d and 0.7 for a metal's p."}, "notes": ["Our DFT code projects the states on free atoms' orbitals, made orthogonal by Löwdin's method, and our own script averages over energy, so counts and shares are approximate.", "A shell's centre is the mean energy of the middle 80% of its filled states, over all its element's atoms, and its marks are the means around their 10% and 90% points. Its count includes its share of the bonds, so a formally empty shell has one too.", "In our tests against measurement (in arXiv:1505.05245 and arXiv:2007.11150), r²SCAN put the d states of Zn and Cd 1.6 to 3.2 eV too high.", "Energies are from the Fermi level, and states are counted down to −12 eV, or −17 for Ta 5d and Zn 3d. A shell may have gaps between its marks, so its centre is a mean and needn't be a level. Weight in a distant band can pull a mark far out, and the centre too.", "Densities of states are of both spins, and are converged to about 5%, except beside narrow peaks and in dips. Those at the Fermi level are averaged over about 0.1 eV, so beside a steep edge they take in its tail.", "The rest of the states lies in shells that aren't named, such as most elements' outer s, or in no orbital, as between the atoms. Most metals' empty p shells aren't projected on, so their neighbours' counts and shares take in part of that weight.", "These states are calculated without spin–orbit coupling, which would split Ta 5d."], "caution": "The crystal's structure or ground state is in some doubt; see the notes after the results.", "values": {"filled_shells": {"Ta 5d": {"electrons_per_atom": 4.1, "centre_eV": -3.54, "lower_mark_eV": -5.3, "upper_mark_eV": -1.3}, "Ni 3d": {"electrons_per_atom": 8.9, "centre_eV": -2.0, "lower_mark_eV": -3.8, "upper_mark_eV": -0.6}, "Zn 3d": {"electrons_per_atom": 10.0, "centre_eV": -7.23, "lower_mark_eV": -7.4, "upper_mark_eV": -6.5}}, "states_at_the_fermi_level_per_eV_per_atom": 0.52, "mean_states_per_eV_per_atom_in_ranges_from_the_fermi_level": {"−1.5 to 0 eV": 1.76, "−0.3 to 0 eV": 0.74, "0 to 0.3 eV": 0.32, "0 to 1.5 eV": 0.56}, "shares_at_the_fermi_level_percent": {"Ni 3d": 88, "Ta 5d": 4, "the rest": 8}, "states_at_the_fermi_level_per_eV_per_atom_of_its_element": {"Ta 5d": 0.16, "Ni 3d": 0.61, "Zn 3d": 0.008}}, "structure": {"cell": {"a": 3.607, "c": 7.05}, "sites": [["Ta", "1a", 0, 0, 0], ["Ni", "1c", 0.5, 0.5, 0], ["Ni", "1d", 0.5, 0.5, 0.5], ["Ni", "4i", 0, 0.5, 0.2547], ["Zn", "1b", 0, 0, 0.5]], "relaxed_in": "r²SCAN", "starting_structure": "a guess, made by putting other elements into another crystal's structure, and relaxing or resizing it with learned potentials"}, "ground_state": {"method": "r²SCAN", "program": "our DFT code", "energy_above_hull_meV_per_atom": 0, "magnetic_order": "ferromagnetic"}, "notes_on_the_results": {"notes": ["Within 1.5 eV of the Fermi level the density of states, per eV and atom and averaged over about 0.1 eV, is highest (2.60) at the lower end of that range. Within 1.5 eV of the Fermi level it is lowest (0.14) at +0.50 eV.", "The remaining notes are on the crystal's structure and ground state.", "DFT often gives a metal weak moments that the real one lacks, so this one's may not be real."]}, "run_times": {"this_property": ["Our DFT code, r²SCAN single point with density of states, 2 runs (8 atoms, 3,240-point k-mesh for the density of states, spin-polarised): 28 s (500 k-points) and 68 s (1,800 k-points) on 16 vCPUs (AMD EPYC)."]}}